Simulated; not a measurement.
{"formula": "ThSnI6", "space_group": "P-31c", "property": "effective masses", "method": {"name": "r²SCAN+rVV10 without spin–orbit coupling or phonons, as the bare bands' conductivity masses, averaged over each edge's carriers at 300 K", "program": "The DFT code and BoltzTraP2 26.3.1", "known_error": "We have no test on the bands of thorium, whose masses depend strongly on the functional."}, "notes": ["A carrier's mass is the harmonic mean over directions.", "The distance to the next band is the least at one k-point, among the states within 0.1 eV of the edge.", "In reality an actinide's 5f bands are much changed by spin–orbit coupling and by correlation, which are left out, so the figures for any edge that is made of them are only a rough guide.", "The remaining notes are on the crystal's structure and ground state.", "The gap of a halide in r²SCAN+rVV10 is typically 25 to 35% too narrow, by our tests.", "With spin–orbit coupling a gap in r²SCAN+rVV10 is usually too narrow, so it needn't be nearer the real one than the gap without."], "structure": {"cell": {"a": 7.571, "c": 13.997}, "sites": [["Th", "2c", "1/3", "2/3", 0.25], ["Sn", "2b", 0, 0, 0], ["I", "12i", -0.0092, 0.3415, 0.1257]], "relaxed_in": "r²SCAN+rVV10", "starting_structure": "a calculated one from the Materials Project"}, "values": {"electron_mass_mₑ": 0.89, "electron_masses_by_direction_mₑ": {"in the ab plane": 1.1, "along c": 0.63}, "electron_density_of_states_mass_mₑ": 2.1, "effective_density_of_conduction_states_at_300_K_per_cm3": 7.8e+19, "conduction_bottom_at": "M", "distance_to_the_next_conduction_band_eV": 0.1, "hole_mass_mₑ": 0.47, "hole_masses_by_direction_mₑ": {"in the ab plane": 0.49, "along c": 0.43}, "hole_density_of_states_mass_mₑ": 0.44, "effective_density_of_valence_states_at_300_K_per_cm3": 7.4e+18, "valence_top_at": "Γ", "distance_to_the_next_valence_band_eV": 0.63}, "ground_state": {"method": "r²SCAN+rVV10", "program": "dft", "energy_above_hull_meV_per_atom": 39, "magnetic_order": "none"}, "run_times": {"this_property": ["r²SCAN+rVV10 single point with band energies, 6 runs (16 atoms, 18 k-points): from 8 s (bands at 12 k-points) to 64 s (bands at 320 k-points) on 16 vCPUs (AMD EPYC), summing to 4.2 min.", "BoltzTraP2, band interpolation and Boltzmann transport (16 atoms, 8 bands, 470 irreducible k-points): 6 s on 4 vCPUs (AMD EPYC).", "Together these used 68 vCPU-minutes."]}}